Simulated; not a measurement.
{"formula": "Cs2Dy2HfS6", "space_group": "C2/m", "property": "band gap", "method": {"name": "HSE06, without phonons or spin–orbit coupling, but for the values that name the coupling", "program": "our DFT code", "known_error": "In our tests on six semiconductors with 4f electrons in the core, HSE06's gap was narrower than the measured one, mostly an edge of absorption, by 0.35 eV on average and by up to 0.6."}, "notes": ["Real 4f levels can lie within the gap, and absorb light below it.", "Coordinates of k are in the reciprocal axes of the conventional cell.", "The remaining notes are on the crystal's structure and ground state.", "Dy is calculated as trivalent, with its 4f electrons held in the core, so their moment and levels are left out. Its PAW file is pslibrary's, regenerated with an added f projector that was set by agreement with VASP.", "The ground state's values with spin–orbit coupling are our DFT code's without it, plus the changes that VASP finds in r²SCAN, since our DFT code can't add it with our PAW files that hold 4f electrons in the core."], "structure": {"cell": {"a": 6.772, "b": 11.67, "c": 8.485, "beta": 106.02}, "sites": [["Cs", "4g", 0, 0.1698, 0], ["Dy", "4h", 0, 0.3333, 0.5], ["Hf", "2c", 0, 0, 0.5], ["S", "4i", 0.2533, 0, 0.3234], ["S", "8j", 0.2196, 0.1572, 0.6779]], "relaxed_in": "r²SCAN+rVV10", "starting_structure": "a calculated one from the Alexandria database"}, "values": {"band_gap_eV": 2.91, "gap_type": "indirect", "valence_top_at": "Γ", "conduction_bottom_at": "zone-boundary point k = (0, 1, 0)", "least_direct_gap_eV": 3.24, "least_direct_gap_at": "zone-boundary point k = (0, 1, 0)", "band_gap_with_spin_orbit_eV": 2.84, "least_direct_gap_with_spin_orbit_eV": 3.22}, "ground_state": {"method": "r²SCAN+rVV10", "program": "our DFT code", "energy_above_hull_meV_per_atom": 0, "band_gap_eV": 2.32, "band_gap_with_spin_orbit_eV": 2.26, "magnetic_order_without_4f_moments": "none"}, "notes_on_the_results": {"notes": ["The gap with spin–orbit coupling is HSE06's, less the 0.07 eV that the coupling takes from the gap in VASP's r²SCAN on this structure. That is only an estimate. The least direct gap with it is estimated in the same way. The coupling can't be added in our DFT code, since our PAW files with 4f electrons in the core are only scalar-relativistic."]}, "run_times": {"this_property": ["Our DFT code, HSE06 single point with band energies (11 atoms, 30 k-points, bands at 5 k-points): 3.1 min on 16 vCPUs (Intel Xeon)."]}}